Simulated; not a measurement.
{"formula": "MgInCrO4", "space_group": "P4_122", "property": "infrared spectrum", "method": {"name": "r²SCAN+U (U = 1 eV on Cr), from the harmonic vibrations at Γ and the Born charges, with those charges from Berry phases, and with the electronic permittivity in HSE06", "program": "dft", "known_error": "In our tests of r²SCAN on 200 measured infrared and Raman lines of 41 crystals, half of the frequencies were within 1.6% and nine in ten within 7%, soft ones worst, but no intensity was compared with a measurement; none of those tests was on a magnet."}, "notes": ["In our tests HSE06's electronic permittivity was 5% below the measured one in MnO, and 7 to 25% below PBEsol+U's in four oxides.", "By symmetry, the optical modes are 9A1 + 10B1 + 11B2, seen in Raman spectra alone; 11A2, seen in infrared spectra alone; and 20E, seen in both Raman and infrared spectra.", "Only a few kinds of bond are examined in naming a mode's motion, so it may also stretch others.", "The lines are at their harmonic, transverse frequencies. Stability away from Γ wasn't calculated. Intensities are areas, averaged over directions and for a mole of the formula as it's written. A relative one has the largest as 100, and is null where symmetry forbids the line. Brackets give the direction of the field that is absorbed. Only the main shares of the kinetic energy are given.", "The remaining notes are on the crystal's structure and ground state.", "In our tests on oxides, the gap in r²SCAN with a U missed measured ones by 0.5 eV on average, and was about as often too wide as too narrow.", "r²SCAN+U can choose the wrong magnetic order, or give one to a crystal that really has none."], "caution": "Some of these results are doubtful; see the notes after them.", "values": {"infrared_active_lines": 31, "strongest_line_cm-1": 436, "its_intensity_km_per_mol": 817, "total_intensity_km_per_mol": 4641, "highest_polar_longitudinal_frequency_cm-1": 727, "lines": [{"frequency_cm-1": 116, "symmetry": "B1", "relative_intensity": null, "raman_active": true, "kinetic_energy": "In 72%"}, {"frequency_cm-1": 119, "symmetry": "A1", "relative_intensity": null, "raman_active": true, "kinetic_energy": "In 74%"}, {"frequency_cm-1": 119, "symmetry": "B2", "relative_intensity": null, "raman_active": true, "kinetic_energy": "In 77%"}, {"frequency_cm-1": 120, "symmetry": "A2 (∥ c)", "relative_intensity": 0, "raman_active": false, "kinetic_energy": "In 76%"}, {"frequency_cm-1": 147, "symmetry": "B1", "relative_intensity": null, "raman_active": true, "kinetic_energy": "In 91%"}, {"frequency_cm-1": 149, "symmetry": "E (⊥ c)", "relative_intensity": 0, "raman_active": true, "kinetic_energy": "In 90%"}, {"frequency_cm-1": 156, "symmetry": "E (⊥ c)", "relative_intensity": 0, "raman_active": true, "kinetic_energy": "In 93%"}, {"frequency_cm-1": 165, "symmetry": "A2 (∥ c)", "relative_intensity": 6, "raman_active": false, "kinetic_energy": "In 36%, Cr 32%, O 25%"}, {"frequency_cm-1": 172, "symmetry": "E (⊥ c)", "relative_intensity": 15, "raman_active": true, "kinetic_energy": "In 42%, O 25%, Cr 23%"}, {"frequency_cm-1": 184, "symmetry": "A2 (∥ c)", "relative_intensity": 3, "raman_active": false, "kinetic_energy": "O 33%, Cr 23%, Mg 22%"}, {"frequency_cm-1": 184, "symmetry": "B2", "relative_intensity": null, "raman_active": true, "kinetic_energy": "Cr 34%, O 33%, Mg 19%"}, {"frequency_cm-1": 215, "symmetry": "E (⊥ c)", "relative_intensity": 0, "raman_active": true, "kinetic_energy": "Cr 49%, Mg 27%, O 24%"}, {"frequency_cm-1": 218, "symmetry": "B1", "relative_intensity": null, "raman_active": true, "kinetic_energy": "Cr 40%, Mg 36%, O 23%"}, {"frequency_cm-1": 268, "symmetry": "A2 (∥ c)", "relative_intensity": 0, "raman_active": false, "kinetic_energy": "O 58%, Mg 24%, Cr 18%"}, {"frequency_cm-1": 270, "symmetry": "E (⊥ c)", "relative_intensity": 0, "raman_active": true, "kinetic_energy": "Mg 39%, O 38%, Cr 23%"}, {"frequency_cm-1": 277, "symmetry": "E (⊥ c)", "relative_intensity": 2, "raman_active": true, "kinetic_energy": "Cr 43%, Mg 32%, O 24%"}, {"frequency_cm-1": 281, "symmetry": "B2", "relative_intensity": null, "raman_active": true, "kinetic_energy": "O 47%, Cr 30%, Mg 23%"}, {"frequency_cm-1": 297, "symmetry": "A1", "relative_intensity": null, "raman_active": true, "kinetic_energy": "Cr 39%, O 38%, In 18%"}, {"frequency_cm-1": 299, "symmetry": "B1", "relative_intensity": null, "raman_active": true, "kinetic_energy": "O 34%, Mg 28%, In 21%"}, {"frequency_cm-1": 320, "symmetry": "B2", "relative_intensity": null, "raman_active": true, "kinetic_energy": "Mg 53%, Cr 46%"}, {"frequency_cm-1": 321, "symmetry": "E (⊥ c)", "relative_intensity": 0, "raman_active": true, "kinetic_energy": "O 81%"}, {"frequency_cm-1": 321, "symmetry": "A1", "relative_intensity": null, "raman_active": true, "kinetic_energy": "Mg 54%, Cr 31%, O 15%"}, {"frequency_cm-1": 335, "symmetry": "A2 (∥ c)", "relative_intensity": 3, "raman_active": false, "kinetic_energy": "O 58%, Mg 32%"}, {"frequency_cm-1": 345, "symmetry": "A1", "relative_intensity": null, "raman_active": true, "kinetic_energy": "O 74%, Mg 22%"}, {"frequency_cm-1": 359, "symmetry": "B2", "relative_intensity": null, "raman_active": true, "kinetic_energy": "O 76%"}, {"frequency_cm-1": 376, "symmetry": "E (⊥ c)", "relative_intensity": 0, "raman_active": true, "kinetic_energy": "Mg 44%, O 40%"}, {"frequency_cm-1": 381, "symmetry": "E (⊥ c)", "relative_intensity": 1, "raman_active": true, "kinetic_energy": "O 71%, Mg 19%"}, {"frequency_cm-1": 387, "symmetry": "A2 (∥ c)", "relative_intensity": 1, "raman_active": false, "kinetic_energy": "Mg 50%, O 36%"}, {"frequency_cm-1": 388, "symmetry": "B1", "relative_intensity": null, "raman_active": true, "kinetic_energy": "O 76%, Mg 22%"}, {"frequency_cm-1": 397, "symmetry": "B2", "relative_intensity": null, "raman_active": true, "kinetic_energy": "O 73%", "motion": "stretches Cr–O"}, {"frequency_cm-1": 403, "symmetry": "E (⊥ c)", "relative_intensity": 3, "raman_active": true, "kinetic_energy": "Mg 49%, O 22%, Cr 22%"}, {"frequency_cm-1": 408, "symmetry": "E (⊥ c)", "relative_intensity": 18, "raman_active": true, "kinetic_energy": "O 68%, Mg 21%"}, {"frequency_cm-1": 414, "symmetry": "A2 (∥ c)", "relative_intensity": 45, "raman_active": false, "kinetic_energy": "O 51%, Mg 38%"}, {"frequency_cm-1": 423, "symmetry": "B1", "relative_intensity": null, "raman_active": true, "kinetic_energy": "O 80%, Cr 18%", "motion": "stretches Cr–O"}, {"frequency_cm-1": 436, "symmetry": "A1", "relative_intensity": null, "raman_active": true, "kinetic_energy": "O 84%", "motion": "stretches Cr–O"}, {"frequency_cm-1": 436, "symmetry": "E (⊥ c)", "relative_intensity": 100, "raman_active": true, "kinetic_energy": "O 69%, Cr 19%", "motion": "stretches Cr–O"}, {"frequency_cm-1": 439, "symmetry": "A2 (∥ c)", "relative_intensity": 17, "raman_active": false, "kinetic_energy": "O 57%, Cr 32%"}, {"frequency_cm-1": 440, "symmetry": "E (⊥ c)", "relative_intensity": 35, "raman_active": true, "kinetic_energy": "O 87%", "motion": "stretches Cr–O"}, {"frequency_cm-1": 446, "symmetry": "E (⊥ c)", "relative_intensity": 53, "raman_active": true, "kinetic_energy": "O 76%, Cr 18%", "motion": "stretches Cr–O"}, {"frequency_cm-1": 447, "symmetry": "B2", "relative_intensity": null, "raman_active": true, "kinetic_energy": "Mg 62%, O 38%"}, {"frequency_cm-1": 462, "symmetry": "A2 (∥ c)", "relative_intensity": 53, "raman_active": false, "kinetic_energy": "O 65%, Cr 34%", "motion": "stretches Cr–O"}, {"frequency_cm-1": 469, "symmetry": "A1", "relative_intensity": null, "raman_active": true, "kinetic_energy": "O 99%"}, {"frequency_cm-1": 472, "symmetry": "B1", "relative_intensity": null, "raman_active": true, "kinetic_energy": "O 95%"}, {"frequency_cm-1": 474, "symmetry": "B2", "relative_intensity": null, "raman_active": true, "kinetic_energy": "O 98%", "motion": "stretches Cr–O"}, {"frequency_cm-1": 493, "symmetry": "E (⊥ c)", "relative_intensity": 7, "raman_active": true, "kinetic_energy": "O 95%"}, {"frequency_cm-1": 493, "symmetry": "B2", "relative_intensity": null, "raman_active": true, "kinetic_energy": "Cr 57%, O 28%", "motion": "stretches Cr–O"}, {"frequency_cm-1": 526, "symmetry": "B1", "relative_intensity": null, "raman_active": true, "kinetic_energy": "O 83%", "motion": "stretches Cr–O"}, {"frequency_cm-1": 526, "symmetry": "E (⊥ c)", "relative_intensity": 42, "raman_active": true, "kinetic_energy": "O 70%, Cr 17%", "motion": "stretches Cr–O"}, {"frequency_cm-1": 532, "symmetry": "A1", "relative_intensity": null, "raman_active": true, "kinetic_energy": "O 87%"}, {"frequency_cm-1": 585, "symmetry": "A2 (∥ c)", "relative_intensity": 9, "raman_active": false, "kinetic_energy": "O 93%", "motion": "stretches In–O"}, {"frequency_cm-1": 587, "symmetry": "B1", "relative_intensity": null, "raman_active": true, "kinetic_energy": "O 93%", "motion": "stretches In–O"}, {"frequency_cm-1": 590, "symmetry": "B2", "relative_intensity": null, "raman_active": true, "kinetic_energy": "O 94%", "motion": "stretches In–O"}, {"frequency_cm-1": 596, "symmetry": "A2 (∥ c)", "relative_intensity": 49, "raman_active": false, "kinetic_energy": "O 86%", "motion": "stretches In–O and Cr–O"}, {"frequency_cm-1": 597, "symmetry": "A1", "relative_intensity": null, "raman_active": true, "kinetic_energy": "O 92%", "motion": "stretches In–O"}, {"frequency_cm-1": 599, "symmetry": "E (⊥ c)", "relative_intensity": 94, "raman_active": true, "kinetic_energy": "O 87%", "motion": "stretches In–O and Cr–O"}, {"frequency_cm-1": 604, "symmetry": "E (⊥ c)", "relative_intensity": 4, "raman_active": true, "kinetic_energy": "O 96%", "motion": "stretches In–O"}, {"frequency_cm-1": 621, "symmetry": "B1", "relative_intensity": null, "raman_active": true, "kinetic_energy": "O 96%", "motion": "stretches In–O and Cr–O"}, {"frequency_cm-1": 662, "symmetry": "E (⊥ c)", "relative_intensity": 0, "raman_active": true, "kinetic_energy": "O 93%", "motion": "stretches In–O and Cr–O"}, {"frequency_cm-1": 675, "symmetry": "B2", "relative_intensity": null, "raman_active": true, "kinetic_energy": "O 98%", "motion": "stretches In–O"}, {"frequency_cm-1": 686, "symmetry": "E (⊥ c)", "relative_intensity": 5, "raman_active": true, "kinetic_energy": "O 94%", "motion": "stretches In–O"}, {"frequency_cm-1": 706, "symmetry": "A1", "relative_intensity": null, "raman_active": true, "kinetic_energy": "O 100%", "motion": "stretches In–O"}]}, "structure": {"cell": {"a": 6.083, "c": 8.568}, "sites": [["Mg", "4a", 0, 0.2488, 0], ["In", "4c", 0.2505, 0.2505, 0.375], ["Cr", "4b", 0.5, 0.2495, 0], ["O", "8d", 0.0292, 0.259, 0.7579], ["O", "8d", 0.2583, 0.4753, 0.983]], "relaxed_in": "r²SCAN+U (U = 1 eV on Cr)", "starting_structure": "a calculated one from the Open Quantum Materials Database"}, "ground_state": {"method": "r²SCAN+U", "program": "dft", "energy_above_hull_meV_per_atom": 24, "magnetic_order": "antiferromagnetic"}, "notes_on_the_results": {"notes": ["The second strongest line, at 599 cm⁻¹, is 94% as strong as the strongest, so a small error could make them change places.", "The Born charges, as means over directions and each element's atoms, are 2.08 for Mg, 3.16 for In, 3.05 for Cr and −2.07 for O. A line's dipole needn't follow from the mean Born charges, since their principal values run from −2.82 to −1.45 for O."]}, "run_times": {"this_property": ["r²SCAN+U finite-difference Γ-point phonons with their ground state (56 atoms, 36 k-points, spin-polarised): 20 min on 16 vCPUs (Intel Xeon).", "r²SCAN+U single point with Berry-phase polarisation, 22 runs (56 atoms, 4×4×4 k-mesh, spin-polarised): 90 s to 3.9 min each on 16 vCPUs, summing to 53 min.", "HSE06 single point (56 atoms, 8 k-points, spin-polarised): 1.9 min on 16 vCPUs (Intel Xeon).", "HSE06 DFPT permittivity and Born charges with their ground state (56 atoms, 8 k-points, further k-points of its own for the field's response, spin-polarised): 13 min on 32 vCPUs (AMD EPYC).", "Together these used 27 vCPU-hours."]}}